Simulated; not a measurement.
{"formula": "Ta2Nb3Mo2", "space_group": "R-3m", "property": "electron–phonon coupling and superconductivity", "method": {"name": "Harmonic phonons and their coupling to the electrons by linear response in PBEsol, with spin–orbit coupling, and then the isotropic Eliashberg equations, with an assumed μ* of 0.13, the conventional value (arXiv:cond-mat/9604124), which we take at the phonons' root mean square energy", "program": "dft", "known_error": "In our tests on 11 heavy superconductors it gave 0.4 to 3.4 times the measured transition temperatures, and typically 0.8 times."}, "notes": ["The mesh of phonons stands for a supercell 15 Å wide. The electrons' smearing of 0.4 eV, with which the phonons were calculated, can hide a weak charge-density wave. For the sums over the Fermi surface, the phonons and their coupling were interpolated onto a much denser mesh.", "Our own script gets the gap at 0 K, which is Δ and not 2Δ, from the isotropic transition by Mitrović's fit, the coherence length from that gap, and the penetration depth from λ and the plasma energy, as means over directions for a crystal without defects.", "It's in PBEsol since we don't run r²SCAN's linear response with spin–orbit coupling."], "caution": "Some of these results are doubtful; see the notes after them.", "values": {"electron_phonon_coupling_lambda": 0.59, "lambda_by_the_element_that_moves": {"Ta": 0.19, "Nb": 0.25, "Mo": 0.15}, "three_lowest_branches_share_of_lambda_percent": 26, "most_strongly_coupled_share_of_the_zone_that_gives_half_of_lambda_percent": 47, "superconducting_temperature_K": 2.7, "superconducting_temperature_at_other_mu_star_K": {"0.10": 4.0, "0.16": 1.6}, "superconducting_temperature_anisotropic_K": 2.9, "superconducting_temperature_by_mcmillans_formula_K": 3.0, "superconducting_temperature_by_allen_and_dynes_formula_K": 3.1, "superconducting_gap_meV": 0.41, "gap_spread_percent": 38, "london_penetration_depth_nm": 39, "coherence_length_nm": 170, "sommerfeld_coefficient_with_phonon_enhancement_mJ_per_K2_per_mol_of_formula_units": 26, "states_of_both_spins_at_fermi_level_per_eV_per_atom": 1.0, "plasma_energy_eV": 6.4, "root_mean_square_fermi_speed_1e6_m_per_s": 0.51, "coupling_weighted_logarithmic_mean_phonon_energy_meV": 17, "coupling_weighted_root_mean_square_phonon_energy_meV": 20, "lambda_times_mean_square_phonon_energy_meV2": 230, "phonon_energy_below_which_half_of_lambda_lies_meV": 19, "highest_phonon_energy_meV": 29}, "structure": {"cell": {"a": 4.61, "c": 19.657}, "sites": [["Ta", "6c", 0, 0, 0.4247], ["Nb", "3a", 0, 0, 0], ["Nb", "6c", 0, 0, 0.147], ["Mo", "6c", 0, 0, 0.2854]], "relaxed_in": "r²SCAN", "starting_structure": "a calculated one from the Alexandria database"}, "ground_state": {"method": "r²SCAN", "program": "dft", "energy_above_hull_meV_per_atom": 11, "magnetic_order": "none"}, "notes_on_the_results": {"notes": ["The values aren't for the structure given, but for the one to which it relaxes again in PBEsol without spin–orbit coupling, where its volume is 2.3% smaller.", "The density of states is averaged over much less than 0.1 eV, and a mean over that range differs from it.", "The anisotropic transition temperature is from equations that let the gap vary over the Fermi surface, and follow the density of states away from the Fermi level. At a quarter of that temperature, the middle 90% of the states at the Fermi level have gaps of 0.34 to 0.50 meV, a spread of 38% of their mean.", "With an eighth of the points on the mesh for the Fermi surface, λ comes out within 1%, and the transition within 0.1 K. The full mesh's density of states is within 3% of the converged one. There were 2 runs, in which the phonons' mesh, the k-points and the Fermi surface's mesh stood for supercells of the following widths. At 12, 37 and 99 Å, the softest phonons depended much on their interpolation, and λ was 0.59. The run at 15, 29 and 118 Å gave this result. At q = (0, 0, 1.5) and q = (0.5, 0, 0.5) in the reciprocal axes of the cell that is given, where a distortion would double the primitive cell, the phonons are merely interpolated, so an instability there could be missed."]}, "run_times": {"this_property": ["PBEsol single point, 2 runs (7 atoms): 3 s (108 k-points) and 14 s (864 k-points) on 4 vCPUs (Intel Xeon).", "PBEsol relaxation (7 atoms, 320 k-points, 6 steps): 9 s on 4 vCPUs (Intel Xeon).", "PBEsol+SOC DFPT electron–phonon coupling with its ground state, Boltzmann resistivity and Eliashberg equations, 2 runs (7 atoms): 50 min (432 k-points, 16-point q-mesh, 8,192-point fine k- and q-mesh) and 7.8 h (200 k-points, 25-point q-mesh, 12,800-point fine k- and q-mesh) on 60 vCPUs (Intel Xeon).", "Together these used 518 vCPU-hours."]}}